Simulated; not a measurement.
{"formula": "BaPr2PdO5", "space_group": "P4/mbm", "property": "band gap under pressure", "method": {"name": "r²SCAN, from cells of slightly less and more volume with the shape and atoms relaxed, at 0 K", "program": "our DFT code", "known_error": "In our tests of r²SCAN on nine mostly stiff crystals without moments, the gap's dE/d ln V was on average 1.0 eV from the measured one and its dE/dP 7 meV per GPa, though a soft crystal's error per GPa can be many times that; none of those tests used our PAW files with 4f in the core."}, "notes": ["With 4f held in the core, the band edges are those of the other electrons, and the real crystal may have a 4f level between them.", "The remaining notes are on the crystal's structure and ground state.", "Pr is calculated as trivalent, with its 4f electrons held in the core, so their moment and levels are left out. Its PAW file is pslibrary's, regenerated with an added f projector that was set by agreement with VASP.", "Pr's filled 4f level can really lie above the anions' bands, and narrow the gap greatly.", "The gap in r²SCAN is usually too narrow, unless a real 4f level lies inside it."], "values": {"gap_slope_with_pressure_meV_per_GPa": 23.3, "gap_slope_with_log_volume_eV": -3.05, "least_direct_gap_slope_with_log_volume_eV": -2.67, "hydrostatic_bulk_modulus_GPa": 131}, "structure": {"cell": {"a": 6.822, "c": 5.936}, "sites": [["Ba", "2a", 0, 0, 0], ["Pr", "4h", 0.1724, 0.6724, 0.5], ["Pd", "2d", 0, 0.5, 0], ["O", "2b", 0, 0, 0.5], ["O", "8k", 0.3596, 0.8596, 0.2481]], "relaxed_in": "r²SCAN", "starting_structure": "a measured one from the Crystallography Open Database"}, "ground_state": {"method": "r²SCAN", "program": "our DFT code", "energy_above_hull_meV_per_atom": 0, "band_gap_eV": 2.72, "magnetic_order_without_4f_moments": "none"}, "notes_on_the_results": {"notes": ["With 2% less and more volume (steps of 0.02 in ln V), and the shape and atoms relaxed, the pressure changes by +2.72 and −2.50 GPa, which is a bulk modulus of 131 GPa. Each 1% of volume changes a by 0.35% and c by 0.29%.", "The r²SCAN gap changes by +58 meV when squeezed and by −64 meV when stretched, so dE/d ln V is −3.05 eV and dE/dP is 23.3 meV per GPa.", "The least direct gap changes by +53 meV when squeezed and by −54 meV when stretched, so its dE/d ln V is −2.67 eV and its dE/dP is 20.4 meV per GPa."]}, "run_times": {"this_property": ["Our DFT code, r²SCAN relaxation in a fixed cell, 5 runs (18 atoms, 128 k-points): from 9 s to 15 s (both of those: 4 steps) on 16 vCPUs (AMD EPYC), summing to 58 s.", "Our DFT code, r²SCAN single point with band energies, 3 runs (18 atoms, 36 k-points, bands at 33 k-points): 32 s each on 4 vCPUs (Intel Xeon), summing to 96 s.", "Together these used 22 vCPU-minutes."]}}